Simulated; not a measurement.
{"formula": "Ti3Ir2Ga3", "space_group": "P-62m", "property": "plasma frequency and Fermi velocity", "method": {"name": "r²SCAN", "program": "The DFT code and BoltzTraP2 26.3.1", "known_error": "In our tests on 28 metals, its plasma frequencies missed the measured ones by 13% in the median and were mostly too high, most of all in the magnets Fe and FeSn, at 1.7 and 2.6 times the measured."}, "notes": ["BoltzTraP2 interpolated the bands from 168 irreducible k-points. The sums over the Fermi surface are at 300 K, without spin–orbit coupling. The plasma frequency is Drude's, unscreened. All electrons are taken to have one mean free path λ, which isn't calculated. Correlations that make electrons heavier are left out."], "values": {"plasma_frequency_eV": 2.12, "rms_fermi_velocity_1e5_m_per_s": 3.25, "resistivity_times_mean_free_path_1e-16_ohm_m2": 37.5, "lowest_plasma_frequency_eV": 1.68, "highest_plasma_frequency_eV": 2.79, "resistivity_times_mean_free_path_along_best_axis_1e-16_ohm_m2": 24.1, "resistivity_times_mean_free_path_along_worst_axis_1e-16_ohm_m2": 51.9}, "structure": {"cell": {"a": 7.004, "c": 2.962}, "sites": [["Ti", "3f", 0.4026, 0, 0], ["Ir", "2d", "1/3", "2/3", 0.5], ["Ga", "3g", 0.7669, 0, 0.5]], "relaxed_in": "r²SCAN", "starting_structure": "a calculated one, made by putting other elements into a structure from the Materials Project or the Crystallography Open Database and relaxing it with the learned potential PET-OMat"}, "ground_state": {"method": "r²SCAN", "program": "dft", "energy_above_hull_meV_per_atom": 61, "magnetic_order": "none"}, "notes_on_the_results": {"notes": ["The plasma frequency is 1.68 eV in the ab plane and 2.79 along c, with a root mean square of 2.12. On their own k-mesh, these sums have 0.26 states per eV and atom at the Fermi level.", "The resistivity times λ is 51.9 × 10⁻¹⁶ Ω m² in the ab plane and 24.1 along c, with a harmonic mean of 37.5."]}, "run_times": {"this_property": ["r²SCAN single point with band energies, 2 runs (8 atoms, 468 k-points): 27 s (bands at 72 k-points) and 38 s (bands at 168 k-points) on 4 vCPUs (AMD EPYC).", "r²SCAN single point with band energies (8 atoms, 468 k-points, bands at 320 k-points): 15 s on 16 vCPUs (AMD EPYC).", "BoltzTraP2, band interpolation and Boltzmann transport, 2 runs (8 atoms, 5 bands): 3 s (168 irreducible k-points) and 4 s (72 irreducible k-points) on 4 vCPUs (AMD EPYC).", "Together these used 8.8 vCPU-minutes."]}}